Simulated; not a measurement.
{"formula": "Zn3TeO6", "space_group": "C2/c", "property": "Bader charges", "method": {"name": "r²SCAN, with Bader's analysis of the density", "program": "our DFT code", "known_error": "In our tests on over 100 crystals, our DFT code's and VASP's mean charges of an element differed by 0.01 e in the median, and by about 0.3 e at most, in perchlorates, where our DFT code's match a calculation with all the electrons."}, "notes": ["A Bader charge is not an oxidation state: in a salt it's usually smaller, and in an alloy it also counts how the atoms share the space.", "Our own script averages the atoms' charges, and gives any maximum of the density on a bond between two like atoms of a non-metal or metalloid to those atoms.", "The values leave out spin–orbit coupling.", "The remaining notes are on the crystal's structure and ground state.", "A crystal with this formula and space group has been made, but this one began from another, predicted structure, and needn't have the same arrangement of atoms.", "The gap of an oxide of Zn, Cd, In or tetravalent Sn in r²SCAN is often half the real one."], "structure": {"cell": {"a": 9.657, "b": 8.991, "c": 5.336, "beta": 97.38}, "sites": [["Zn", "4e", 0, 0.0864, 0.25], ["Zn", "8f", 0.185, 0.4028, 0.2981], ["Te", "4e", 0, 0.7377, 0.25], ["O", "8f", 0.1044, 0.2472, 0.0784], ["O", "8f", 0.1108, 0.0985, 0.6295], ["O", "8f", 0.1254, 0.4064, 0.6382]], "relaxed_in": "r²SCAN", "starting_structure": "a guess, made by putting other elements into another crystal's structure, and relaxing or resizing it with learned potentials"}, "values": {"mean_charges_e": {"Zn": 1.37, "Te": 3.43, "O": -1.26}, "mean_basin_volumes_Å3": {"Zn": 9.9, "Te": 8.5, "O": 12.8}}, "ground_state": {"method": "r²SCAN", "program": "our DFT code", "energy_above_hull_meV_per_atom": 0, "magnetic_order": "none"}, "notes_on_the_results": {"notes": ["The remaining notes are on the crystal's structure and ground state.", "Another structure of this formula, a measured one (COD 2211529) in space group C2/c too but with its atoms arranged differently, lies 6 meV per atom above the crystal."]}, "run_times": {"this_property": ["Our DFT code, r²SCAN single point with Bader charges (20 atoms, 180 k-points): 16 s on 16 vCPUs (AMD EPYC)."]}}